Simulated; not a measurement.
{"formula": "La2CuGa", "space_group": "P4/mmm", "property": "plasma frequency and Fermi velocity", "method": {"name": "r²SCAN", "program": "The DFT code and BoltzTraP2 26.3.1", "known_error": "In our tests on 28 metals, its plasma frequencies missed the measured ones by 13% in the median and were mostly too high, most of all in the magnets Fe and FeSn, at 1.7 and 2.6 times the measured."}, "notes": ["BoltzTraP2 interpolated the bands from 195 irreducible k-points. The sums over the Fermi surface are at 300 K, without spin–orbit coupling. The plasma frequency is Drude's, unscreened. All electrons are taken to have one mean free path λ, which isn't calculated. Correlations that make electrons heavier are left out.", "These are the figures of the magnetic order that is given, and can change much with that order."], "caution": "The crystal's structure or ground state is in some doubt; see the notes after the results.", "structure": {"cell": {"a": 3.676, "c": 7.565}, "sites": [["La", "2g", 0, 0, 0.2436], ["Cu", "1c", 0.5, 0.5, 0], ["Ga", "1d", 0.5, 0.5, 0.5]], "relaxed_in": "r²SCAN", "starting_structure": "a calculated one from the Alexandria database"}, "values": {"plasma_frequency_eV": 4.12, "rms_fermi_velocity_1e5_m_per_s": 4.67, "resistivity_times_mean_free_path_1e-16_ohm_m2": 15.8, "lowest_plasma_frequency_eV": 3.94, "highest_plasma_frequency_eV": 4.21, "resistivity_times_mean_free_path_along_best_axis_1e-16_ohm_m2": 14.6, "resistivity_times_mean_free_path_along_worst_axis_1e-16_ohm_m2": 18.7, "spin_polarisation_of_current_percent": -8}, "ground_state": {"method": "r²SCAN", "program": "dft", "energy_above_hull_meV_per_atom": 76, "magnetic_order": "ferromagnetic", "kind_of_order_is_decided_in_this_method": false}, "notes_on_the_results": {"notes": ["The plasma frequency is 4.21 eV in the ab plane and 3.94 along c, with a root mean square of 4.12.", "The resistivity times λ is 14.6 × 10⁻¹⁶ Ω m² in the ab plane and 18.7 along c, with a harmonic mean of 15.8.", "The mean plasma frequency is 2.79 eV for the majority spin and 3.03 eV for the minority spin, which add in squares. In these sums the two spins have 0.40 and 0.37 states per eV and atom, with root-mean-square velocities of 4.38 and 4.96 × 10⁵ m/s. With one relaxation time, the current's spin polarisation is 8%, in favour of the minority spin.", "The remaining notes are on the crystal's structure and ground state.", "Another structure of this formula, one from Alexandria in space group Pmmn, lies 34 meV per atom below the crystal.", "DFT often gives a metal weak moments that the real one lacks, so this one's may not be real."]}, "run_times": {"this_property": ["r²SCAN single point with band energies, 3 runs (4 atoms, 1,944 k-points, spin-polarised): from 11 s (bands at 195 k-points) to 59 s (bands at 320 k-points) on 16 vCPUs, summing to 89 s.", "BoltzTraP2, band interpolation and Boltzmann transport, 2 runs (4 atoms, 10 bands): 8 s (84 irreducible k-points) and 8 s (195 irreducible k-points) on 4 vCPUs (AMD EPYC).", "Together these used 25 vCPU-minutes."]}}